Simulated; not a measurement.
{"material": "amorphous Si₄O₅N₂", "defect": "electrons trapped by the film itself, singly and as a closed-shell pair", "method": "These results are calculated by density functional theory, in the hybrid HSE06 unless a key names another functional. The film is modelled by 6 periodic cells, with no surface, which were chosen from 32 for a low energy, a wide gap and few dangling bonds. First learned NEP potentials quenched them from the melt at about 4 K/ps and a chosen density, with springs against gas molecules, and the learned PET-MAD-S 1.6 annealed those. r²SCAN then aged each by keeping whichever of over 100 local disturbances lowered it, and r²SCAN+rVV10 relaxed it to zero stress. Plain r²SCAN then relaxed its atoms once more. Each site is one cell, with the deepest trap that was found in it at each charge. A pair can lie elsewhere than a single carrier, or switch several bonds, so U needn't be one trap's. Our plane-wave PAW DFT code relaxed each charge at fixed volume and spin, first in r²SCAN (500 eV) from distorted starts and from the neighbouring charges' structures, and then in HSE06 (450 eV) from the best of those, at the k-point (¼, ¼, ¼), with Γ too for the band edges. Spin–orbit coupling and zero-point motion are left out. Charged cells have Kumagai and Oba's correction, and vertical levels that of Gake et al., both in our own code, with the film's dielectric constants from perturbation theory in r²SCAN, at Γ in one to three of its cells.", "known_error": "In our tests, mostly on vacancies, H and main-group guests in oxides and nitrides, a site's thermodynamic level in HSE06 moved by 0.05 eV in VASP at the same structures (root mean square), by 0.2 in a cell four times as large, and by 0.2 with 60% more starts, which moved a mean of six sites by 0.1. Most hardly moved, and a few by 1 eV or more. Those starts moved HSE06's vertical levels by 0.4 eV, and formation energies in both HSE06 and r²SCAN by 0.2, apart from two sites in Si₃N₄. Where we compared them, HSE06's gaps of such cells lay from about 1.5 eV under measured ones (SiO₂ and AlN) to about 1 over (Nb₂O₅), so whether a level near an edge is in a real film's gap isn't settled.", "check_against_measurements": "We found no measured level of an identified defect in an amorphous nitride. In HSE06, eleven vertical levels in amorphous oxides were 0.9 eV from measured absorption, photoemission and detrapping energies (root mean square), which misses our bar of 0.6, though an absorption also has the attraction that these leave out. The error in a change was 1.2 eV, against 2.1 for predicting none. HSE06's thermodynamic levels in two silicate glasses failed against redox potentials in melts: under 80% of pairs were in order, and changes were worse than predicting none. A melt compensates each charge and these cells don't, and the errors follow the defect's charge, by about 1 eV for each unit.", "warnings": ["Some of these results are doubtful; see the notes after them."], "definitions": "A level is the Fermi level at which two relaxed charges are equal in energy, whatever barrier lies between them. A vertical level keeps the atoms of its first charge, and has no attraction between electron and hole. Each method's edges are its own highest filled and lowest empty levels of the same cell with nothing added. They can be tail states, and they and the film's own traps can lie on the miscoordinated atoms that a fast quench leaves. U is the level at which a charge gains an electron less that at which it loses one. A carrier counts as spread if under about half of it lies in a sphere of 15 atoms' volume. So small a cell can't hold a shallow, hydrogen-like state. A state with no unpaired electron is spin-restricted. Each method has its own state of each charge, which is the lowest that it found, except that one with a spread carrier has to be 0.7 eV lower to count. Charges that weren't tried can be lower, as the film itself can trap further carriers. A bond is any contact within 0.45 Å of the covalent radii's sum that no third atom bridges at over 80°. An atom's spin or share is that in its Voronoi cell.", "charges_tried": ["0", "−1", "−2"], "site": "3 of 6", "the_host_cells_atoms_by_number_of_bonds_in_r2scan": {"N": {"2": 1, "3": 19}, "O": {"2": 49, "3": 1}, "Si": {"4": 40}}, "structure_before_relaxing_made_from_the_r2scan_host": {"lattice_angstrom": [[11.6, 0.267, -0.137], [0.267, 11.379, 0.111], [-0.137, 0.111, 11.269]], "positions_angstrom": {"N1": [10.66, 8.31, 9.76], "N2": [6.32, 10.65, 8.86], "N3": [9.03, 11.58, 1.66], "N4": [0.38, 2.73, 5.43], "N5": [5.75, 4.04, 0.46], "N6": [9.39, 2.13, 3.01], "N7": [0.46, 5.58, 5.05], "N8": [8.71, 9.1, 3.46], "N9": [8.63, 5.84, 7.69], "N10": [0.14, 0.65, 1.58], "N11": [6.67, 2.21, 2.33], "N12": [10.75, 4.31, 6.97], "N13": [6.75, 9.85, 6.01], "N14": [4.08, 11.04, 10.7], "N15": [3.14, 1.03, 8.37], "N16": [11.04, 7.17, 7.24], "N17": [11.23, 8.55, 4.75], "N18": [7.51, 11.49, 4.0], "N19": [1.23, 5.93, 2.29], "N20": [3.11, 2.29, 5.88], "O21": [8.53, 3.52, 9.01], "O22": [10.58, 6.41, 0.52], "O23": [11.06, 1.41, 7.45], "O24": [10.73, 4.4, 2.2], "O25": [3.9, 9.74, 8.29], "O26": [10.17, 6.84, 2.97], "O27": [8.75, 8.47, 7.62], "O28": [2.94, 11.08, 1.73], "O29": [3.9, 3.63, 8.17], "O30": [2.16, 3.85, 3.79], "O31": [10.66, 10.77, 3.22], "O32": [3.96, 5.94, 7.03], "O33": [4.07, 2.56, 1.99], "O34": [8.33, 3.08, 0.31], "O35": [1.47, 10.13, 3.6], "O36": [3.3, 7.2, 0.8], "O37": [1.34, 1.04, 10.48], "O38": [1.55, 10.59, 7.69], "O39": [4.62, 1.1, 4.02], "O40": [4.81, 9.13, 1.45], "O41": [5.85, 6.69, 0.59], "O42": [3.05, 4.59, 0.67], "O43": [1.83, 1.27, 3.64], "O44": [1.87, 7.54, 6.35], "O45": [5.56, 0.97, 6.52], "O46": [10.76, 10.06, 7.71], "O47": [6.25, 8.66, 4.02], "O48": [3.63, 11.07, 6.06], "O49": [3.56, 2.44, 10.71], "O50": [9.65, 4.41, 4.5], "O51": [1.16, 6.38, 10.83], "O52": [8.02, 4.45, 2.36], "O53": [11.61, 11.2, 5.51], "O54": [8.81, 10.16, 10.03], "O55": [7.75, 1.23, 9.98], "O56": [11.31, 10.87, 10.62], "O57": [6.25, 4.62, 7.84], "O58": [5.22, 0.18, 1.65], "O59": [1.4, 2.96, 7.97], "O60": [4.95, 8.57, 10.26], "O61": [7.26, 5.57, 10.06], "O62": [10.77, 5.58, 9.39], "O63": [6.6, 7.23, 6.44], "O64": [3.04, 6.22, 4.48], "O65": [4.67, 5.67, 9.63], "O66": [4.3, 8.2, 5.75], "O67": [10.1, 9.19, 1.02], "O68": [8.22, 11.56, 7.68], "O69": [10.29, 2.01, 10.48], "O70": [8.93, 7.15, 5.3], "Si71": [2.94, 1.07, 10.08], "Si72": [4.12, 3.39, 0.61], "Si73": [5.16, 1.51, 2.57], "Si74": [10.22, 0.91, 2.2], "Si75": [3.32, 6.95, 5.93], "Si76": [3.11, 10.95, 7.59], "Si77": [11.1, 5.98, 1.97], "Si78": [7.33, 9.91, 4.32], "Si79": [1.48, 0.11, 2.59], "Si80": [4.7, 5.01, 8.13], "Si81": [7.89, 1.13, 2.8], "Si82": [7.65, 4.85, 8.64], "Si83": [8.73, 2.47, 10.25], "Si84": [4.25, 1.02, 5.56], "Si85": [11.66, 11.25, 7.12], "Si86": [5.82, 5.58, 10.8], "Si87": [10.34, 5.67, 7.84], "Si88": [4.74, 7.85, 0.46], "Si89": [5.88, 8.44, 5.6], "Si90": [10.32, 8.54, 8.07], "Si91": [9.41, 10.02, 2.23], "Si92": [8.19, 7.19, 6.76], "Si93": [10.2, 9.68, 10.7], "Si94": [9.71, 7.88, 4.1], "Si95": [9.41, 3.85, 3.0], "Si96": [1.88, 2.52, 4.67], "Si97": [2.24, 5.98, 0.85], "Si98": [0.07, 2.6, 7.14], "Si99": [2.92, 2.53, 7.57], "Si100": [11.06, 4.46, 5.28], "Si101": [11.49, 0.99, 10.96], "Si102": [11.18, 6.78, 10.39], "Si103": [7.14, 3.5, 1.34], "Si104": [1.76, 5.41, 3.88], "Si105": [6.72, 11.09, 7.17], "Si106": [0.36, 7.08, 5.94], "Si107": [4.88, 10.02, 9.55], "Si108": [7.88, 11.23, 9.26], "Si109": [11.73, 10.12, 4.33], "Si110": [4.36, 10.63, 1.11]}}, "gap_in_hse06_ev": 5.06, "gap_in_r2scan_ev": 4.09, "levels": [{"charges": "0/−1", "above_valence_edge_in_hse06_ev": 3.38, "below_conduction_edge_in_hse06_ev": 1.68, "above_valence_edge_in_r2scan_ev": 2.61}, {"charges": "−1/−2", "above_valence_edge_in_hse06_ev": 3.84, "below_conduction_edge_in_hse06_ev": 1.22, "above_valence_edge_in_r2scan_ev": 3.32}, {"charges": "0/−2", "above_valence_edge_in_hse06_ev": 3.61, "below_conduction_edge_in_hse06_ev": 1.45, "above_valence_edge_in_r2scan_ev": 2.96}], "vertical_levels": [{"from_charge": "−1", "to_charge": "0", "above_valence_edge_in_hse06_ev": 0.74, "below_conduction_edge_in_hse06_ev": 4.33}, {"from_charge": "−1", "to_charge": "−2", "above_valence_edge_in_hse06_ev": 5.45, "below_conduction_edge_in_hse06_ev": -0.39, "notes_on_hse06": ["Here it lies within the conduction band."]}, {"from_charge": "−2", "to_charge": "−1", "above_valence_edge_in_hse06_ev": 1.44, "below_conduction_edge_in_hse06_ev": 3.62}], "u_by_charge_in_hse06_ev": {"−1": 0.45}, "states_in_hse06": [{"charge": "0", "unpaired_electrons": 0, "lowest_of_the_charges_tried_at_fermi_levels": "below 3.38 eV", "unpaired_electrons_tried_in_either_method": [0], "starts": {"HSE06": 1, "r²SCAN": 3}, "largest_force_ev_per_angstrom": 0.04}, {"charge": "−1", "unpaired_electrons": 1, "carriers": "bound", "lowest_of_the_charges_tried_at_fermi_levels": "above 3.38 eV and below 3.84 eV", "correction_included_in_hse06_ev": 0.29, "atoms_with_most_spin": [{"atom": "Si91", "spin": 0.67, "bonds": "O at 1.66, N at 1.72, N at 1.76 Å"}], "other_minima": [{"uncorrected_energy_over_this_in_hse06_ev": 0.27, "unpaired_electrons": 1}, {"uncorrected_energy_over_this_in_hse06_ev": 1.56, "unpaired_electrons": 1}, {"uncorrected_energy_over_this_in_hse06_ev": 2.11, "unpaired_electrons": 1}], "unpaired_electrons_tried_in_either_method": [1], "starts": {"HSE06": 6, "r²SCAN": 15}, "largest_force_ev_per_angstrom": 0.025, "relaxed_positions_of_atoms_that_moved_over_0.15_angstrom": {"N8": [8.77, 9.29, 3.49], "N18": [7.18, 11.55, 3.73], "O31": [10.76, 11.2, 3.78], "O33": [4.22, 2.45, 2.1], "O38": [1.58, 10.6, 8.19], "O39": [4.47, 0.94, 4.04], "O42": [3.07, 4.51, 0.82], "O48": [3.49, 11.05, 6.18], "O53": [12.26, 10.97, 5.75], "Si72": [4.17, 3.31, 0.76], "Si73": [5.34, 1.3, 2.7], "Si74": [10.26, 0.81, 2.4], "Si76": [3.09, 10.95, 7.75], "Si85": [11.82, 11.18, 7.27], "Si91": [8.8, 9.86, 1.83], "Si94": [9.74, 8.04, 4.09], "Si109": [11.84, 10.19, 4.42]}}, {"charge": "−2", "unpaired_electrons": 0, "carriers": "bound", "lowest_of_the_charges_tried_at_fermi_levels": "above 3.84 eV", "correction_included_in_hse06_ev": 1.29, "shortest_new_or_shortened_unbridged_contacts_between_the_films_cations": ["Si74–Si109 at 2.47 Å"], "trapped_pairs": [{"what": "a pair of electrons", "mainly_on": [{"atom": "Si74", "share": 0.3, "bonds": "N at 1.75, N at 1.76, N at 1.77, Si at 2.47 Å"}, {"atom": "Si109", "share": 0.16, "bonds": "O at 1.66, O at 1.68, O at 1.74, N at 1.88, Si at 2.47 Å"}]}], "unpaired_electrons_tried_in_either_method": [0], "starts": {"HSE06": 1, "r²SCAN": 37}, "largest_force_ev_per_angstrom": 0.018, "relaxed_positions_of_atoms_that_moved_over_0.15_angstrom": {"N3": [9.37, 11.47, 1.9], "N8": [8.79, 9.28, 3.59], "N11": [6.83, 2.1, 2.12], "N17": [11.26, 8.64, 4.89], "N18": [7.21, 11.56, 3.68], "O31": [11.13, 9.51, 2.56], "O33": [4.33, 2.37, 2.04], "O35": [1.59, 10.23, 3.72], "O36": [3.28, 7.08, 0.65], "O37": [1.27, 0.89, 10.48], "O40": [4.66, 9.03, 1.43], "O42": [3.09, 4.48, 0.83], "O51": [1.12, 6.19, 10.84], "O54": [8.85, 10.21, 9.75], "O56": [11.18, 10.77, 10.86], "O58": [5.29, 0.0, 1.6], "O67": [9.42, 9.03, 0.75], "O68": [8.14, 11.7, 7.62], "Si72": [4.18, 3.25, 0.73], "Si73": [5.47, 1.22, 2.67], "Si74": [10.49, 0.81, 2.65], "Si81": [8.06, 1.1, 2.7], "Si91": [9.59, 9.82, 2.16], "Si93": [10.03, 9.63, 10.67], "Si94": [9.81, 8.02, 4.18], "Si101": [11.43, 0.92, 11.08], "Si109": [11.62, 10.28, 4.05]}}], "notes_on_the_results": {"warnings": ["HSE06 often shares a hole between two O in silica, as at five of our six sites of Al there, where spin resonance finds it on one."]}}